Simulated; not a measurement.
{"formula": "BiCdS2Br", "space_group": "C2/m", "property": "point defect", "of": {"defect": "O on Br's site"}, "method": {"name": "HSE06 supercell at one k-point, with the atoms held where r²SCAN left them after a search in PBEsol, and corrected for its size", "program": "VASP 6.6.1, with our DFT code for the band gap and the permittivities, and pydefect 0.10.1 for the correction"}, "notes": ["Charges from +3 to −1 were calculated, in a supercell of 50 atoms whose images lie 9.7 Å apart. There, at one mean-value k-point, away from Γ, VASP relaxed 17 defect structures with PBEsol, and then, with r²SCAN, the best at each charge that the defect held. A relaxation stops, often at its first step in the second functional, once it is predicted to gain under 4 meV more in the first or 8 meV in the second, and that gain is counted. One that runs out of steps may have up to 50 meV left. The size correction (after Kumagai and Oba) uses a static permittivity of 15 to 53 by axis.", "In such a compound of Bi, HSE06's gap may be too wide as well as too narrow, and the levels' depths err with it.", "The remaining notes are on the crystal's structure and ground state.", "Without spin–orbit coupling, the gap in r²SCAN of a compound of Pb, Bi or Po can be far wider than the real one, as it is in PbTe and Bi₂Te₃.", "With spin–orbit coupling a gap in r²SCAN is usually too narrow, so it needn't be nearer the real one than the gap without."], "caution": "Some of these results are doubtful; see the notes after them.", "values": {"host_band_gap_eV": 2.58, "stable_charges": [3, 1, -1], "transition_levels": [{"charges": "+3/+1", "above_valence_band_eV": 0.83, "below_conduction_band_eV": 1.75}, {"charges": "+1/-1", "above_valence_band_eV": 1.11, "below_conduction_band_eV": 1.47}]}, "structure": {"cell": {"a": 13.073, "b": 4.03, "c": 9.656, "beta": 91.58}, "sites": [["Bi", "4i", 0.283, 0, 0.1941], ["Cd", "2a", 0, 0, 0], ["Cd", "2c", 0, 0, 0.5], ["S", "4i", 0.0812, 0, 0.7564], ["S", "4i", 0.3563, 0, 0.9464], ["Br", "4i", 0.3625, 0, 0.57]], "relaxed_in": "r²SCAN", "starting_structure": "a measured one from the Crystallography Open Database"}, "ground_state": {"method": "r²SCAN", "program": "our DFT code", "energy_above_hull_meV_per_atom": 0, "magnetic_order": "none"}, "notes_on_the_results": {"notes": ["VASP then ran HSE06 on six of the defect's structures and on the perfect cell, with the atoms held. Those are the states that were stable in r²SCAN or might become so, and the hybrid hasn't tested any other charge. The valence-band top is the perfect cell's highest level, moved by r²SCAN's step from its k-point to the true top, and the gap of 2.6 eV is HSE06's by our DFT code. These values leave out spin–orbit coupling, which narrows the ground state's gap by 0.43 eV.", "As the Fermi level rises through the gap, the defect's charge goes from +3 to +1, then −1. (+3/+1) lies 0.83 eV above the valence-band top and 1.75 eV below the conduction-band bottom. It takes more than one electron at once (negative U), and there the charge +2 lies 0.42 eV higher. (+1/−1) lies 1.11 eV above the valence-band top and 1.47 eV below the conduction-band bottom. It takes more than one electron at once (negative U), and there the charge 0 lies 0.77 eV higher.", "Counting from the valence-band top, the study from r²SCAN's energies, in the same gap, has (+3/+1) at 0.82 eV; (+1/−1) at 0.94 eV.", "At a charge of −1, it has 1 Bi at 2.09 Å and 2 Cd at 2.27 Å, where Br had 2 Cd at 2.80 Å, and lies 0.9 Å off the site, and one Bi atom has moved 1.0 Å towards the defect's site. At a charge of +1, it has 1 S at 1.59 Å and 1 Cd at 2.14 Å, where Br had 2 Cd at 2.80 Å (of which 1 Cd is now 3.74 Å away), and lies 2.4 Å off the site. At a charge of +3, it has 1 Bi at 2.07 Å and 2 Cd at 2.28 Å, where Br had 2 Cd at 2.80 Å, and lies 0.8 Å off the site, and one S atom has moved 1.6 Å away from the defect's site, and two S have formed a bond of 2.07 Å.", "At a charge of +2, HSE06 leaves a force of 1.4 eV/Å, net of any in the perfect cell, on an atom of a localised state that misses being stable by 0.42 eV, so that state might gain up to some tenths of an eV by relaxing.", "At a charge of +1 it has moved so far that it is really an interstitial beside a vacancy. Only the nearest neighbours are listed, so longer bonds may be left out."], "on_the_method": {"known_error": "Only two deep acceptors' levels were checked, which were 0.06 and 0.13 eV deeper than measured."}}, "run_times": {"this_property": ["Our DFT code, r²SCAN single point, 2 runs (10 atoms): 8 s (40 k-points) and 15 s (162 k-points) on 4 vCPUs (AMD EPYC).", "Our DFT code, HSE06 single point with band energies (10 atoms, 48 k-points, bands at 1 k-point): 42 s on 16 vCPUs (AMD EPYC).", "Our DFT code, r²SCAN single point with band energies (10 atoms, 96 k-points, bands at 4 k-points): 19 s on 4 vCPUs (Intel Xeon).", "Our DFT code, r²SCAN DFPT Γ-point phonons, permittivity and Born charges with their ground state (10 atoms, 60 k-points, further k-points of its own for the field's response): 53 s on 16 vCPUs (AMD EPYC).", "pydefect, finite-size charge corrections, 26 runs: 2 to 5 s each on 4 vCPUs, summing to 61 s.", "Its runs, timed or not, include those on the perfect crystal, and the semilocal search for the defect's structures."]}}